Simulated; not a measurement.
{"formula": "GaTaO4", "space_group": "P2/c", "property": "elastic stiffness", "method": {"name": "r²SCAN, from the stresses under strains of about 1% with the atoms relaxed, at 0 K", "program": "dft", "known_error": "In our tests of r²SCAN on semiconductors and insulators without moments, the bulk modulus was typically 6% from the measured one (167 crystals), and the shear modulus 4%, mostly too high (57)."}, "notes": ["The constants are the independent ones, in Voigt's notation, with x along a and y in the plane of a and b.", "The first three moduli are a polycrystal's, as Hill's means of Reuss's and Voigt's bounds, and they give the sound speeds and the Debye temperature. The hydrostatic bulk modulus is a single crystal's, in the limit of zero pressure. The minimum conductivity is Cahill's estimate of what vibrations alone would carry in the same solid fully disordered, at high temperature, and isn't the crystal's.", "An elastically stable crystal can still have unstable vibrations.", "The values leave out spin–orbit coupling.", "The remaining notes are on the crystal's structure and ground state.", "In a wide-gap oxide of Ti, V, Nb, Ta, Mo or W, the gap in r²SCAN is typically 0 to 15% below the measured edge of absorption, by our tests."], "structure": {"cell": {"a": 4.595, "b": 5.574, "c": 4.966, "beta": 90.53}, "sites": [["Ga", "2e", 0, 0.1617, 0.25], ["Ta", "2f", 0.5, 0.6797, 0.25], ["O", "4g", 0.229, 0.1139, 0.9207], ["O", "4g", 0.2718, 0.386, 0.4194]], "relaxed_in": "r²SCAN", "starting_structure": "a calculated one from the Materials Cloud three-dimensional crystals database, as copied in the data set Massive Atomic Diversity"}, "values": {"bulk_modulus_GPa": 224, "shear_modulus_GPa": 95.3, "young_modulus_GPa": 250, "poisson_ratio": 0.31, "elastically_stable": true, "elastic_constants_GPa": {"C11": 335, "C12": 178, "C13": 175, "C22": 340, "C23": 138, "C33": 382, "C44": 93.7, "C55": 120, "C66": 84.3, "C15": -15.0, "C25": -36.6, "C35": -19.4, "C46": -8.6}, "density_g_per_cm3": 8.22, "hydrostatic_bulk_modulus_GPa": 221, "bulk_modulus_bounds_GPa": [221, 227], "shear_modulus_bounds_GPa": [93.2, 97.4], "universal_anisotropy_index": 0.25, "bulk_over_shear_modulus": 2.35, "young_moduli_along_x_y_z_GPa": [208, 232, 282], "linear_compressibilities_along_x_y_z_per_TPa": [1.36, 1.76, 1.41], "longitudinal_sound_speed_km_per_s": 6.54, "transverse_sound_speed_km_per_s": 3.41, "mean_sound_speed_km_per_s": 3.81, "debye_temperature_K": 517, "minimum_lattice_thermal_conductivity_W_per_m_K": 1.5}, "ground_state": {"method": "r²SCAN", "program": "dft", "energy_above_hull_meV_per_atom": 0, "magnetic_order": "none"}, "run_times": {"this_property": ["r²SCAN relaxation in a fixed cell for the elastic constants, 9 runs (12 atoms, 144 k-points): from 8 s (2 steps) to 31 s (7 steps) on 16 vCPUs (AMD EPYC), summing to 3.1 min."]}}